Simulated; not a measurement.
{"formula": "ZrPt3", "space_group": "Pm-3m", "property": "Seebeck coefficient against doping and temperature", "of": {"carriers": "electrons"}, "method": {"name": "Boltzmann equation at a constant relaxation time, on HSE06's bands with spin–orbit coupling, as our own script fitted them to its levels and r²SCAN's", "program": "The DFT code and BoltzTraP2 26.3.1", "known_error": "In our tests on five undoped semimetals at 300 K, it had the wrong sign in two, and missed the measured coefficients by 8 to 79 μV/K, while it gave another, Fe₂VAl, a false gap of about 1 eV. In later tests with the DFT code on ScAs and WSi₂, whose bands overlap by over 1 eV, it had the right signs, and missed their small coefficients by up to 7 μV/K. Our only test on a doped crystal whose bands overlap by over 0.1 eV in r²SCAN was Cu₃SbSe₄, which is really a semiconductor, and there it missed measured coefficients by up to 370 μV/K."}, "notes": ["Each mass is that of one parabolic band with as many electrons and the same conductivity or Seebeck coefficient. Those are of the electrons alone, and count the undoped crystal's own among them.", "While one sign of carrier conducts, the coefficient depends on how the relaxation time changes with energy, and not on its length. The second set of values has scattering in proportion to the density of states, which in doped crystals missed measurements by more, nearly always falling short, and sometimes had the wrong sign. Among undoped semimetals it had the measured sign in CoSi, NbP, NbAs, TaAs and ScAs, but on r²SCAN's bands not in Fe₂VAl.", "Doping only moves the Fermi level in the static crystal's bands, which is crude at 10²¹ per cm³. Phonon drag and polarons are left out, and whether the crystal can be so doped or so heated isn't calculated.", "The remaining notes are on the crystal's structure and ground state.", "A real form can lie above another if it is made at high pressure or temperature. DFT can also misrank two forms, as r²SCAN puts rutile above anatase, and hcp Co above bcc."], "caution": "Some of these results are doubtful; see the notes after them.", "structure": {"cell": {"a": 4.022}, "sites": [["Zr", "1a", 0, 0, 0], ["Pt", "3c", 0, 0.5, 0.5]], "relaxed_in": "r²SCAN", "starting_structure": "a measured one from the Crystallography Open Database"}, "values": {"net_doping_per_cm3": [1e+18, 1e+19, 1e+20, 1e+21], "seebeck_coefficient_microvolt_per_K": {"300 K": [-7, -8, -6, -11], "600 K": [-6, -6, -9, -24], "900 K": [-11, -11, -13, -30]}, "seebeck_coefficient_with_scattering_by_density_of_states_microvolt_per_K": {"300 K": [21, 21, 31, 34], "600 K": [45, 45, 51, 73], "900 K": [56, 56, 61, 88]}, "conductivity_over_relaxation_time_1e18_per_ohm_m_s": {"300 K": [100, 100, 110, 130], "600 K": [110, 110, 110, 130], "900 K": [110, 110, 110, 130]}, "undoped_seebeck_coefficient_microvolt_per_K": {"300 K": -7, "600 K": -6, "900 K": -11}, "undoped_seebeck_coefficient_with_scattering_by_density_of_states_microvolt_per_K": {"300 K": 21, "600 K": 45, "900 K": 56}, "undoped_conductivity_over_relaxation_time_1e18_per_ohm_m_s": {"300 K": 100, "600 K": 110, "900 K": 110}, "undoped_carriers_of_each_sign_per_cm3": {"300 K": 5.2e+20, "600 K": 5.3e+20, "900 K": 5.6e+20}, "fermi_level_above_the_conduction_band_bottom_eV": {"300 K": [1.01, 1.01, 1.04, 1.17], "600 K": [0.99, 0.99, 1.02, 1.15], "900 K": [0.96, 0.96, 0.98, 1.12]}, "conductivity_mass_in_electron_masses": {"300 K": [0.4, 0.41, 0.43, 0.56], "600 K": [0.42, 0.42, 0.44, 0.58], "900 K": [0.44, 0.45, 0.47, 0.62]}, "seebeck_mass_in_electron_masses": {"300 K": [0.46, 0.47, 0.58, 1.4], "600 K": [0.57, 0.58, 0.66, 1.3], "900 K": [0.65, 0.65, 0.72, 1.3]}, "highest_power_factor_over_relaxation_time_1e10_W_per_m_K2_s": {"300 K": 3.3, "600 K": 7.1, "900 K": 11}, "doping_at_that_power_factor_per_cm3": {"300 K": 6e+20, "600 K": 1e+21, "900 K": 1e+21}, "seebeck_coefficient_at_that_power_factor_microvolt_per_K": {"300 K": -17, "600 K": -24, "900 K": -30}, "overlap_of_these_bands_eV": 2.03}, "ground_state": {"method": "r²SCAN", "program": "dft", "energy_above_hull_meV_per_atom": 14, "magnetic_order": "none"}, "notes_on_the_results": {"notes": ["The bands are r²SCAN's, corrected by a fit to HSE06's own levels at 43 k-points. Near the edges the fit misses a point that is left out of it by about 3 meV, on average.", "The bands have an overlap of 2.03 eV, against an overlap of 1.84 eV in r²SCAN with spin–orbit coupling. A narrow gap or an overlap can change much with the method, and these results with it.", "Within 0.3 eV of their bottom, the conduction bands have minima at R (one valley). Valleys with a barrier of under 15 meV between them count as one.", "BoltzTraP2 interpolated the bands from 704 k-points that symmetry leaves distinct, and misses further points in and around the overlap by about 1 meV.", "If the real crystal has a gap, even HSE06 may leave it too narrow or closed, since the structure was relaxed without one, which can move the bonds that set it.", "The undoped crystal's own electrons and holes change the coefficient by 10 μV/K or more up to 10²¹ per cm³ at 300 K, up to 10²¹ at 600 K and up to 10²¹ at 900 K, and the second set's often at heavier doping and lower temperature too. Those values hang on the overlap, and on giving electrons and holes the same relaxation time.", "The undoped values hang on the overlap, and the coefficient above all on the assumption that electrons and holes have the same relaxation time. At 300, 600 and 900 K the two sets disagree even in its sign, so the bands alone don't settle it.", "The highest power factor is sought among the dopings of 10¹⁷ to 10²¹ per cm³ that give the coefficient the carriers' own sign, and leave the Fermi level within 0.5 eV of the overlap. At 600 and 900 K it is still rising at one of those limits. At 300, 600 and 900 K its coefficient is under 100 μV/K in size, so the carriers' own conduction of heat would leave a poor thermoelectric.", "The remaining notes are on the crystal's structure and ground state.", "The crystal lies 14 meV per atom above another structure of this formula, one from the Materials Project in space group P6_3/mmc."]}, "run_times": {"this_property": ["r²SCAN+SOC single point with band energies, 5 runs (4 atoms, 864 k-points): from 9 s (bands at 10 k-points) to 15 s (bands at 27 k-points) on 4 vCPUs (AMD EPYC), summing to 62 s.", "r²SCAN+SOC single point with band energies, 6 runs (4 atoms, 864 k-points): from 8 s (bands at 108 k-points) to 12 s (bands at 126 k-points) on 16 vCPUs (AMD EPYC), summing to 61 s.", "Gaussian-process model of a hybrid's correction to the bands, 3 runs: 1 s each on 4 vCPUs (AMD EPYC), summing to 3 s.", "HSE06+SOC single point with band energies, 2 runs (4 atoms, 5×5×5 k-mesh, light settings): 20 s (bands at 15 k-points) and 31 s (bands at 18 k-points) on 16 vCPUs (AMD EPYC).", "BoltzTraP2, band interpolation and Boltzmann transport (4 atoms, 11 bands, 704 irreducible k-points): 54 s on 4 vCPUs (AMD EPYC).", "BoltzTraP2, band interpolation and search for valleys (4 atoms, 11 bands, 704 irreducible k-points): 45 s on 4 vCPUs (AMD EPYC).", "Together these used 41 vCPU-minutes."]}}